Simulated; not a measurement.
{"subject": "Diffusion of one Ir adatom at an A step (with a square microfacet) of Os(0001)", "series": ["Adatoms at an A step (with a square microfacet) of Os(0001), in which the adatom changes", "Ir adatoms at an A step (with a square microfacet) of metals' close-packed faces, in which the substrate's metal changes"], "substrate": "The cell has Os₁₀₈ and one adatom, in 8.19 × 19.40 Å at 90°, and is 24.6 Å high. It was cut from the hcp crystal (a = 2.731 Å in r²SCAN+rVV10, and r²SCAN+rVV10's c/a of 1.578), with close-packed rows along x, and its lowest 54 atoms are held. The slab is the vicinal (1 0 -1 8) face, whose straight steps have no kinks and lie only four or five rows apart. The clean slab was relaxed in each semilocal method, also from one random shake, which found nothing lower by over 0.02 eV. No other reconstruction was tried, whatever the real face does.", "method": {"r²SCAN+rVV10": "Plane-wave PAW in the DFT code, with a cutoff of 570 eV (the middle of a smooth one), 4 × 2 k-points shifted off Γ, Gaussian smearing of 0.15 eV extrapolated to zero, and a dipole correction. Spin is collinear, with a free moment. Each site and saddle is converged to 0.03 eV/Å on DFT's own forces, and each saddle's DFT curvature along its path is negative or nearly zero, unless a doubt says otherwise. Forces had an SCF tolerance of 1e-6 eV an atom, which is looser than the default. Each energy had the default, and the program's search for lower electronic states.", "PBEsol": "Converged in the same way at its own lattice constant (-0.1%), with a cutoff of 420 eV. Its points began at r²SCAN+rVV10's, and it had no search of its own for other sites or paths.", "RPBE": "Converged in the same way at its own lattice constant (+1.2%), with a cutoff of 420 eV. Its points began at r²SCAN+rVV10's, and it had no search of its own for other sites or paths.", "search": "The learned potential PET-MAD-S v1.6.0 and then PET-OMAD-S v1.0.0, corrected to this case's 49 r²SCAN+rVV10 points, proposed the structures. From 18 unlike places it found 8 sites and traced 5 paths between sites, and 2 exchanges with one surface atom, of which DFT followed the lowest if it came within about 0.6 eV of the hops. Every energy here is DFT's, but which sites a saddle joins, and the stability of each point in other directions, rest on that corrected potential.", "left_out": "The energies have no zero-point or thermal part, and no spin–orbit coupling. The cell is neutral, and the surface has no defects but those named."}, "known_errors": ["Against 5 measured barriers along steps, r²SCAN+rVV10's median error is 35% (0.27 eV), and against 10 measured Ehrlich–Schwoebel barriers it is 0.15 eV (120% of their mean size), with 0.68 eV the worst. PBEsol's are 39% and 136%, and RPBE's 30% and 98%. Always guessing the median measured value would err by 18% and 0.05 eV (44%), so both miss our marks. It was noticed afterwards that one measured descent probably counts from a trap at the step's brink. Counted so, r²SCAN+rVV10's median error falls to 0.10 eV (85%), which still misses. Real steps have kinks, at which descent can be easier. On flat faces, mostly of metals, r²SCAN+rVV10's barriers have a median error of 26% against 87 measurements, which misses our mark of 20%.", "Against 26 measured adsorption energies of metal atoms, nearly all on metals, r²SCAN+rVV10's median error is 26% (0.53 eV; always guessing the measured median gives 15%), and it binds too strongly in 21. That misses our mark of 10%.", "A harder search from other starts, begun on another potential, was made for 7 random cases of this sort (1 slower one had not ended, and may do worse). It changed none of 27 barriers by over 0.03 eV, and 1 more had a value in only one of the searches. Rearranged structures are only met by chance, and it met one over 0.1 eV below the usual search's lowest in none of those cases.", "In 4 random cases at steps, one more layer with a finer k-mesh and more vacuum changed barriers by a mean of 0.02 eV (4% of their mean size) and at most 0.05 eV, and adsorption energies by a mean of 0.01 eV (1% or less of their mean size) and at most 0.01 eV. It changed one case's Ehrlich–Schwoebel barriers by more, from +0.09 to -0.06 eV by a hop, and from -0.07 to -0.16 by exchange. Wider terraces weren't tried. "], "meanings": "An adsorption energy is from the clean slab and the free atom, and is negative where the atom binds. The terrace's hop runs along the step, between the first and second rows behind the edge's own. A barrier for descending counts from the lowest site at the brink, or from the terrace's if the brink has none. An Ehrlich–Schwoebel barrier is the descent's saddle less that of the terrace's hop. In an exchange the adatom takes the place of an atom of the edge, and pushes it out to the step's foot. Exchange on the terrace and along the foot isn't covered, though on some (100) faces it is the terrace's easier move.", "energies_eV": {"barrier for hopping on the terrace": {"r²SCAN+rVV10": 0.761}, "barrier for hopping along the step's foot": {"r²SCAN+rVV10": 1.501, "PBEsol": 1.506, "RPBE": 1.352}, "barrier for descending by a hop": {"r²SCAN+rVV10": 0.712, "PBEsol": 0.768, "RPBE": 0.612}, "barrier for descending by exchange": {"r²SCAN+rVV10": 0.969, "PBEsol": 1.056, "RPBE": 1.035}, "adsorption energy at the step's foot": {"r²SCAN+rVV10": -7.915, "PBEsol": -8.652, "RPBE": -6.942}}, "agreement_between_methods": ["The barrier for hopping along the step's foot spans 0.154 eV among these 3 methods, or 11% of their mean size.", "The adsorption energy at the step's foot spans 1.710 eV among these 3 methods, or 22% of their mean size.", "Of descent by a hop and descent by exchange, descent by a hop is lower in r²SCAN+rVV10, PBEsol and RPBE.", "They agree on the sign of each energy that more than one of them gives."], "rates_per_second": {"about": "At 25, 100, 250 and 400 °C, for crossing one copy of that saddle from the site that its barrier counts from, by transition-state theory with no tunnelling or recrossing. Every method takes r²SCAN+rVV10's prefactors, which treat the adatom alone, on a held slab, as a quantum harmonic oscillator. The prefactors haven't been checked against measurements, and an error of 0.1 eV in a barrier changes a rate 49-fold at 25 °C and 5.6-fold at 400 °C.", "hopping on the terrace": {"prefactor": "3.1e12, 3.1e12, 3.1e12, 3.1e12 (from vibrations of 3.0, 3.1 and 5.1 THz at the site, and 3.2 and 4.9 THz across the saddle)", "r²SCAN+rVV10": "4.2e-1, 1.6e2, 1.4e5, 6.2e6", "PBEsol": "1.0e-1, 5.1e1, 6.3e4, 3.3e6", "RPBE": "9.6e-1, 3.1e2, 2.3e5, 8.8e6", "fastest_over_slowest": "9.6, 6.1, 3.6, 2.7"}, "hopping along the step's foot": {"prefactor": "5.3e12, 5.3e12, 5.2e12, 5.2e12 (from vibrations of 3.2, 3.2 and 4.9 THz at the site, and 1.9 and 5.0 THz across the saddle)", "r²SCAN+rVV10": "2.2e-13, 2.8e-8, 1.8e-2, 3.0e1", "PBEsol": "1.8e-13, 2.4e-8, 1.6e-2, 2.8e1", "RPBE": "7.4e-11, 2.9e-6, 4.9e-1, 3.9e2", "fastest_over_slowest": "4.0e2, 1.2e2, 30, 14"}, "descending by a hop": {"prefactor": "2.5e12, 2.5e12, 2.5e12, 2.4e12 (from vibrations of 2.5, 3.0 and 5.4 THz at the site, and 2.9 and 5.5 THz across the saddle)", "r²SCAN+rVV10": "2.3e0, 5.9e2, 3.4e5, 1.1e7", "PBEsol": "2.6e-1, 1.0e2, 9.8e4, 4.4e6", "RPBE": "1.1e2, 1.3e4, 3.1e6, 6.4e7", "fastest_over_slowest": "4.3e2, 1.3e2, 32, 15"}, "descending by exchange": {"prefactor": "3.1e12, 3.1e12, 3.1e12, 3.1e12 (assumed to be that for hopping on the terrace, so these rates may be tenfold off or more)", "r²SCAN+rVV10": "1.3e-4, 2.5e-1, 1.4e3, 1.7e5", "PBEsol": "4.4e-6, 1.7e-2, 2.1e2, 3.8e4", "RPBE": "9.9e-6, 3.2e-2, 3.3e2, 5.5e4", "fastest_over_slowest": "30, 15, 6.9, 4.5"}}, "sites_and_saddles_in_r²SCAN+rVV10": {"terrace site": {"nearest_neighbours_A": "3 Os at 2.43", "distance_beyond_the_edge's_row_A": -2.98, "height_over_the_edge's_row_A": 1.79, "most_displaced_atom_of_the_slab": "Os, by 0.18 Å", "adatom's_Bader_charge_e": -0.35, "adatom's_Hirshfeld_moment_muB": -0.01, "cell's_moment_muB": 1.22, "change_in_the_work_function_eV": -0.25, "atoms_around_the_adatom_A": "Ir 0.00 0.00 0.00; Os -1.50 1.21 -1.48; Os 1.50 1.21 -1.47; Os 0.00 -1.33 -2.04; Os 0.00 3.39 -1.08; Os -2.76 -1.20 -2.08; Os 2.76 -1.20 -2.08; Os 0.00 0.81 -3.76"}, "saddle on the terrace": {"energy_over_the_terrace_site_eV": 0.761, "nearest_neighbours_A": "1 Os at 2.39, 1 Os at 2.40, 1 Os at 2.81", "distance_beyond_the_edge's_row_A": -3.52, "height_over_the_edge's_row_A": 1.91, "most_displaced_atom_of_the_slab": "Os, by 0.19 Å", "adatom's_Bader_charge_e": -0.31, "adatom's_Hirshfeld_moment_muB": 0.94, "cell's_moment_muB": 3.12, "change_in_the_work_function_eV": -0.23, "adatom's_rough_share_of_the_motion_along_the_path": 0.9, "atoms_around_the_adatom_A": "Ir 0.00 0.00 0.00; Os -0.95 -0.78 -2.05; Os 0.58 1.81 -1.46; Os 1.85 -0.67 -2.01; Os -2.27 1.70 -1.52; Os 0.46 -2.95 -2.60; Os 3.24 1.70 -1.55; Os -0.89 1.37 -3.76; Os -0.90 3.92 -1.09"}, "site at the brink": {"energy_over_the_terrace_site_eV": -0.289, "nearest_neighbours_A": "2 Os at 2.42, 1 Os at 2.52", "distance_beyond_the_edge's_row_A": -0.49, "height_over_the_edge's_row_A": 1.87, "most_displaced_atom_of_the_slab": "Os, by 0.14 Å", "adatom's_Bader_charge_e": -0.37, "adatom's_Hirshfeld_moment_muB": -0.01, "cell's_moment_muB": 0.49, "change_in_the_work_function_eV": -0.25, "atoms_around_the_adatom_A": "Ir 0.00 0.00 0.00; Os -1.47 0.97 -1.66; Os 1.47 0.97 -1.66; Os 0.00 -1.32 -2.15; Os 2.76 -1.29 -2.20; Os -2.76 -1.29 -2.20; Os 0.00 0.72 -3.84"}, "saddle of the descent by a hop": {"energy_over_the_terrace_site_eV": 0.423, "nearest_neighbours_A": "2 Os at 2.36", "distance_beyond_the_edge's_row_A": 0.86, "height_over_the_edge's_row_A": 1.78, "most_displaced_atom_of_the_slab": "Os, by 0.10 Å", "adatom's_Bader_charge_e": -0.35, "adatom's_Hirshfeld_moment_muB": -0.01, "cell's_moment_muB": 0.41, "change_in_the_work_function_eV": -0.16, "adatom's_rough_share_of_the_motion_along_the_path": 0.97, "atoms_around_the_adatom_A": "Ir 0.00 0.00 0.00; Os 1.41 -0.42 -1.84; Os -1.41 -0.42 -1.84; Os 0.00 -2.60 -2.40; Os 0.00 -0.61 -4.08; Os -1.37 1.70 -3.53; Os 1.37 1.70 -3.53"}, "saddle of the descent by exchange": {"energy_over_the_terrace_site_eV": 0.679, "nearest_neighbours_A": "1 Os at 2.36, 1 Os at 2.49, 1 Os at 2.50", "distance_beyond_the_edge's_row_A": -0.33, "height_over_the_edge's_row_A": 1.27, "most_displaced_atom_of_the_slab": "Os, by 1.46 Å, with its neighbours 1 Ir at 2.36, 1 Os at 2.39, 1 Os at 2.42, 1 Os at 2.81 Å", "adatom's_Bader_charge_e": -0.36, "adatom's_Hirshfeld_moment_muB": 0.45, "cell's_moment_muB": 0.68, "change_in_the_work_function_eV": 0.01, "adatom's_rough_share_of_the_motion_along_the_path": 0.42, "atoms_around_the_adatom_A": "Ir 0.00 0.00 0.00; Os 1.34 1.76 -0.81; Os -2.15 0.59 -1.12; Os -0.84 -1.66 -1.66; Os 1.93 -1.59 -1.60; Os -0.84 0.44 -3.34; Os 3.39 0.57 -1.12; Os 1.87 0.45 -3.24; Os 0.50 2.79 -2.83"}, "site at the step's foot": {"nearest_neighbours_A": "2 Os at 2.54, 2 Os at 2.58, 1 Os at 2.75", "distance_beyond_the_edge's_row_A": 2.26, "height_over_the_edge's_row_A": 0.01, "most_displaced_atom_of_the_slab": "Os, by 0.07 Å", "adatom's_Bader_charge_e": -0.33, "adatom's_Hirshfeld_moment_muB": 0.0, "cell's_moment_muB": 0.62, "change_in_the_work_function_eV": -0.04, "atoms_around_the_adatom_A": "Ir 0.00 0.00 0.00; Os 1.42 -0.05 -2.11; Os -1.42 -0.05 -2.11; Os -1.36 -2.13 -0.50; Os 1.36 -2.13 -0.50; Os 0.00 2.21 -1.63; Os 0.00 -2.39 -2.67; Os 2.75 2.24 -1.68; Os -2.75 2.24 -1.68"}, "saddle along the step's foot": {"energy_over_the_terrace_site_eV": -0.055, "nearest_neighbours_A": "1 Os at 2.41, 1 Os at 2.55, 2 Os at 2.81", "distance_beyond_the_edge's_row_A": 2.74, "height_over_the_edge's_row_A": 0.05, "most_displaced_atom_of_the_slab": "Os, by 0.19 Å", "adatom's_Bader_charge_e": -0.28, "adatom's_Hirshfeld_moment_muB": 0.0, "cell's_moment_muB": 0.39, "change_in_the_work_function_eV": -0.05, "adatom's_rough_share_of_the_motion_along_the_path": 0.98, "atoms_around_the_adatom_A": "Ir 0.00 0.00 0.00; Os 0.01 -0.49 -2.36; Os 0.01 -2.47 -0.66; Os -1.35 1.72 -1.77; Os 1.36 1.72 -1.77; Os -2.73 -0.50 -2.30; Os 2.75 -0.50 -2.30; Os -2.74 -2.66 -0.63; Os 2.75 -2.66 -0.63"}}, "clean_surface": {"work_function_eV": {"r²SCAN+rVV10": 5.12, "PBEsol": 5.11, "RPBE": 4.85}}, "free_atom": {"moment_muB": {"r²SCAN+rVV10": 3.0, "PBEsol": 3.0, "RPBE": 3.0}}, "run_times": ["r²SCAN+rVV10 relaxation of a bulk metal in the DFT code (2 atoms): 18 s on 8 vCPUs (AMD EPYC).", "r²SCAN+rVV10 relaxation of a clean slab (108 atoms): 120 s on one H100.", "search for sites and paths on the learned potential PET-MAD-S v1.6.0 (109 atoms): 675 s on 8 vCPUs (AMD EPYC).", "r²SCAN+rVV10 single points that steer the search in the DFT code, 7 runs (109 atoms): 19 to 121 s each on one H100.", "search for sites and paths on the learned potential PET-OMAD-S v1.0.0, corrected to the DFT points so far, 3 runs (109 atoms): 215 to 388 s each on 8 vCPUs (AMD EPYC, Intel Xeon).", "r²SCAN+rVV10 points that settle a minimum, and its search for lower states, in the DFT code, 3 runs (109 atoms): 173 to 188 s each on one H100.", "r²SCAN+rVV10 points that settle a saddle, and its search for lower states, in the DFT code, 5 runs (109 atoms): 133 to 497 s each on one H100.", "r²SCAN+rVV10 single point of a clean slab, with the search for lower states, in the DFT code (108 atoms): 113 s on one H100.", "r²SCAN+rVV10 states of a free atom in the DFT code (1 atoms): 242 s on 8 vCPUs (AMD EPYC).", "r²SCAN+rVV10 single points for the adatom's vibrations in the DFT code, 6 runs (109 atoms): 69 to 122 s each on one H100.", "PBEsol relaxation of a bulk metal in the DFT code (2 atoms): 9 s on 8 vCPUs (AMD EPYC).", "PBEsol relaxation of a clean slab, 2 runs (108 atoms): 11 to 28 s each on one H100.", "PBEsol single point of a clean slab, with the search for lower states, in the DFT code (108 atoms): 26 s on one H100.", "PBEsol states of a free atom in the DFT code (1 atoms): 30 s on 8 vCPUs (AMD EPYC).", "PBEsol points that settle a minimum, and its search for lower states, in the DFT code, 3 runs (109 atoms): 37 to 42 s each on one H100.", "PBEsol points that settle a saddle, and its search for lower states, in the DFT code, 4 runs (109 atoms): 48 to 182 s each on one H100.", "RPBE relaxation of a bulk metal in the DFT code (2 atoms): 9 s on 8 vCPUs (AMD EPYC).", "RPBE relaxation of a clean slab, 2 runs (108 atoms): 13 to 44 s each on one H100.", "RPBE single point of a clean slab, with the search for lower states, in the DFT code (108 atoms): 28 s on one H100.", "RPBE states of a free atom in the DFT code (1 atoms): 49 s on 8 vCPUs (AMD EPYC).", "RPBE points that settle a minimum, and its search for lower states, in the DFT code, 3 runs (109 atoms): 37 to 48 s each on one H100.", "RPBE points that settle a saddle, and its search for lower states, in the DFT code, 4 runs (109 atoms): 57 to 231 s each on one H100."]}